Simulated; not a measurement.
{"material": "amorphous SiO₂/largely crystalline HfO₂ with an oxide layer of 75% Ho and 25% Ti", "family": "dipole layers between amorphous silica and largely crystalline hafnia", "design": {"dopant": "Ti", "codopant": "Ho", "share": 75}, "added_cations_1e14_per_cm2": {"Ho": 5.44, "Ti": 1.81}, "method": "Learned potentials made this structure. NEP89 quenched the two films, and PET-MAD relaxed them, and then, with every mass set to 25 u, melted the middle of the stack at 5000 K, held it at 3200 K for 4.5 ps, cooled it to 1400 K in 9 ps and then to 100 K, and relaxed it. r²SCAN in our DFT code at 500 eV (PAW, Γ point, dipole correction) then relaxed it for up to 12 steps, towards 0.12 eV/Å. Atoms tagged 0 stayed where the potentials put them, and those tagged 2 moved as one body. The undoped stacks' and crystalline oxides' values were calculated beforehand in our DFT code, with the same PAW files. A threshold shift is the vacuum step of a blank, which is the same stack with a layer of HfO₂, less this stack's. The learned potential is poor for open 4f shells, so it melted Y in place of Ho, and only the DFT relaxation tells the two apart. There Ho is trivalent, with its 4f electrons held in the core, so their levels are left out of the gap.", "check_against_measurements": "This method missed its check: for six elements, differences between mean shifts were 0.32 V off, where 0.25 was allowed and predicting no change gives 0.44. That supports a large change's direction, and not its size. The other quantities are unchecked. No measured shift was compared for Ho. Measured with Ti alone, in other stacks: about +0.25 V for 1 nm of its oxide (Maeng et al., Applied Physics Letters 96, 082905, 2010).", "limits": "There is no silicon channel, gate metal or fixed charge, and the layer was put at the interface by hand. The potentials have no explicit long-range electrostatics. PET-MAD's energies favour large dipoles more than r²SCAN's do, so it probably exaggerates differences between layers. The slab's free faces can set its gap. The melt's height is fixed by an assumed volume for each oxide, which the added thickness mostly repeats.", "note": "This is one small glass. Its step scatters from glass to glass by 0.6 to 1.2 V, depending on the layer, so only the mean of many is a prediction. A state's shares are as our DFT code divides it among the atoms, and another division would give other shares.", "caution": "Some of these results are doubtful; see the notes after them.", "zero_of_the_shifts": "The blank only adds HfO₂ to HfO₂, which should shift nothing, yet its vacuum step lies 0.26 ± 0.05 V from that of the stack with no layer, for an unknown cause. So the zero of these shifts is unsure by about that much, and those from the blank were mostly more negative than the measured ones. This layer's mean shift is negative from the blank and positive from the stack with no layer, so the calculation doesn't show which way it moves a threshold.", "threshold_shift_of_all_cells_V": {"mean": -0.199, "standard_error": 0.074, "cells": 127, "mean_from_the_stack_with_no_layer": 0.061}, "r2SCAN": {"vacuum_step_hafnia_less_silica_eV": -2.181, "slab_gap_eV": 3.987, "highest_filled_state_shares": {"O": 0.93, "Si": 0.01, "Hf": 0.04, "Ti": 0.0, "Ho": 0.02}, "lowest_empty_state_shares": {"O": 0.21, "Si": 0.02, "Hf": 0.01, "Ti": 0.74, "Ho": 0.02}, "threshold_shift_V": 0.753, "largest_force_left_eV_per_angstrom": 0.099, "dopants": {"Ho": {"effective_coordination_number": 5.34, "oxygen_bond_angstrom": 2.257, "share_of_its_oxygens_on_Si": 0.42, "share_of_its_oxygens_on_Hf": 0.58}, "Ti": {"effective_coordination_number": 3.83, "oxygen_bond_angstrom": 1.814, "share_of_its_oxygens_on_Si": 0.5, "share_of_its_oxygens_on_Hf": 0.38}}, "Si_O_Si_bridges": 41, "oxygens_on_one_Si": 14, "O_O_bonds": 0}, "structure_from_the_learned_potentials": {"cell_angstrom": [10.5, 10.5, 29.0], "elements": "O Si Si Si O O O Si O O O Si Si O Si O Si Si Si O Si O O Si O O O Si Si O O O O O Si O O Si O O Si O O O O Si O O Si O O O O Si O Si O O O Si Si O O Si O O O O O O O O O O O O O O O Hf O O O Hf O O O Hf O O Hf O Hf O O O O Hf O O O Hf O O Hf O O Hf Hf Hf O O O Hf O Hf O O O O O Hf Hf Hf Hf O O O Hf Hf O O Hf O O O Hf Hf Hf O Hf O O O O O O Ti Ho O Ho Ho O O O O O Ti Ho O O Ho O Ho O", "tags": "001111000001101110010001101001100011101001111100110101001111100011011110122121111112121212212111211222211221211221212212121221111222122211212221111111111111111111111", "positions_angstrom": [[3.377, 3.662, 5.851], [4.443, 4.417, 6.835], [7.321, 6.776, 8.902], [2.361, 7.954, 13.739], [6.378, 7.41, 13.217], [1.834, 5.371, 11.399], [4.053, 10.207, 8.299], [3.452, 9.07, 7.296], [10.32, 10.194, 5.664], [0.429, 7.787, 6.947], [9.6, 4.135, 7.162], [9.958, 7.305, 13.71], [4.916, 0.212, 9.606], [0.727, 4.237, 5.207], [0.058, 2.675, 16.419], [4.176, 10.366, 11.023], [1.211, 6.869, 11.312], [1.226, 7.245, 8.296], [0.24, 4.218, 8.281], [7.071, 1.792, 14.823], [5.361, 7.169, 6.779], [0.87, 9.965, 8.119], [9.397, 2.346, 5.173], [7.378, 8.613, 12.942], [0.886, 1.254, 9.915], [4.699, 8.564, 6.392], [1.322, 2.862, 12.29], [9.644, 3.925, 5.575], [10.428, 0.563, 8.794], [10.349, 7.023, 12.174], [9.086, 10.473, 9.499], [4.219, 6.012, 6.712], [7.773, 5.666, 7.806], [6.551, 6.678, 5.787], [0.698, 1.548, 11.519], [5.05, 1.83, 9.513], [10.219, 3.718, 9.696], [0.819, 9.331, 6.619], [3.169, 9.333, 14.026], [2.749, 7.837, 8.134], [1.814, 3.294, 6.053], [8.23, 8.112, 9.03], [9.601, 1.886, 11.587], [3.159, 6.909, 14.633], [6.735, 4.758, 12.654], [2.477, 3.983, 12.016], [6.019, 4.172, 6.442], [0.948, 5.666, 8.392], [7.876, 9.46, 9.885], [6.427, 10.097, 9.52], [9.992, 1.498, 7.541], [9.502, 4.444, 12.141], [1.41, 1.772, 5.643], [4.442, 3.301, 9.767], [2.364, 9.515, 6.168], [7.235, 5.285, 6.297], [0.684, 1.483, 15.439], [2.314, 7.773, 12.14], [0.921, 7.575, 9.887], [9.276, 3.396, 10.986], [6.82, 4.69, 11.059], [4.112, 3.984, 8.359], [5.928, 7.349, 8.307], [10.37, 1.303, 5.959], [5.356, 4.392, 10.497], [7.732, 3.45, 10.507], [1.483, 3.366, 7.651], [6.718, 9.921, 13.638], [7.823, 9.016, 11.441], [7.279, 6.094, 10.36], [3.184, 3.216, 10.764], [8.346, 4.826, 5.18], [6.65, 4.626, 15.207], [3.326, 5.425, 22.009], [10.325, 0.174, 22.006], [8.652, 9.297, 19.928], [6.825, 7.952, 21.819], [8.617, 6.817, 20.219], [1.549, 9.329, 19.9], [3.157, 8.078, 19.735], [5.051, 7.131, 19.987], [1.988, 9.742, 16.674], [10.165, 6.893, 18.109], [10.326, 3.951, 23.395], [1.308, 3.747, 16.308], [8.574, 2.657, 23.766], [1.376, 0.29, 12.286], [1.575, 1.287, 22.289], [1.429, 1.517, 20.149], [5.074, 7.909, 23.774], [3.326, 3.949, 23.391], [1.594, 4.051, 19.742], [5.077, 1.286, 22.289], [8.653, 1.546, 20.065], [1.546, 6.816, 20.135], [8.364, 10.318, 16.365], [3.324, 2.698, 21.805], [8.458, 0.225, 18.488], [5.105, 1.634, 19.991], [1.579, 5.097, 23.825], [3.325, 0.171, 22.003], [8.575, 6.543, 22.306], [1.575, 2.657, 23.759], [8.509, 4.131, 20.057], [10.342, 2.966, 19.697], [8.576, 10.354, 23.823], [10.326, 5.427, 22.013], [6.936, 8.176, 19.74], [10.324, 9.206, 23.401], [1.708, 0.237, 18.473], [3.568, 4.468, 18.006], [5.075, 2.656, 23.761], [10.318, 2.702, 21.808], [6.796, 3.082, 16.337], [5.076, 5.096, 23.824], [10.356, 8.167, 19.647], [10.316, 7.953, 21.82], [8.573, 7.91, 23.781], [10.29, 9.75, 18.102], [6.824, 2.7, 21.806], [5.112, 6.569, 16.318], [8.575, 1.29, 22.291], [6.781, 3.077, 19.742], [5.078, 6.538, 22.302], [6.827, 3.949, 23.394], [3.202, 7.082, 18.003], [3.768, 9.716, 18.629], [5.149, 4.241, 19.94], [5.025, 0.77, 18.02], [3.326, 9.205, 23.398], [6.827, 5.425, 22.011], [1.577, 10.352, 23.82], [8.589, 5.585, 18.593], [5.074, 10.352, 23.82], [1.573, 7.91, 23.773], [8.577, 5.098, 23.827], [5.088, 5.819, 18.129], [3.396, 3.144, 19.627], [6.826, 9.204, 23.4], [9.063, 3.14, 15.942], [1.576, 6.539, 22.303], [6.826, 0.172, 22.006], [3.323, 7.95, 21.817], [7.015, 6.935, 18.229], [3.664, 1.422, 13.571], [3.32, 4.227, 13.407], [0.798, 8.137, 14.34], [6.87, 0.108, 15.261], [8.536, 4.33, 13.984], [4.915, 2.39, 16.468], [5.223, 5.824, 14.085], [3.839, 8.465, 16.271], [6.857, 4.413, 18.01], [10.477, 1.796, 17.891], [10.064, 4.296, 18.137], [6.543, 9.87, 18.74], [9.593, 6.07, 14.617], [3.204, 0.093, 12.593], [1.502, 5.401, 17.971], [3.137, 1.704, 18.147], [8.825, 8.478, 13.793], [0.049, 9.899, 15.75], [5.351, 10.155, 16.273], [2.997, 2.681, 15.195], [6.987, 1.781, 18.048]]}, "structure_after_r2SCAN": {"cell_angstrom": [10.5, 10.5, 29.0], "elements": "O Si Si Si O O O Si O O O Si Si O Si O Si Si Si O Si O O Si O O O Si Si O O O O O Si O O Si O O Si O O O O Si O O Si O O O O Si O Si O O O Si Si O O Si O O O O O O O O O O O O O O O Hf O O O Hf O O O Hf O O Hf O Hf O O O O Hf O O O Hf O O Hf O O Hf Hf Hf O O O Hf O Hf O O O O O Hf Hf Hf Hf O O O Hf Hf O O Hf O O O Hf Hf Hf O Hf O O O O O O Ti Ho O Ho Ho O O O O O Ti Ho O O Ho O Ho O", "tags": "001111000001101110010001101001100011101001111100110101001111100011011110122121111112121212212111211222211221211221212212121221111222122211212221111111111111111111111", "positions_angstrom": [[3.377, 3.662, 5.851], [4.443, 4.417, 6.835], [7.355, 6.83, 8.846], [2.376, 8.163, 13.629], [6.492, 7.748, 13.275], [1.753, 5.458, 11.304], [4.053, 10.207, 8.299], [3.452, 9.07, 7.296], [10.32, 10.194, 5.664], [0.429, 7.787, 6.947], [9.6, 4.135, 7.162], [9.995, 7.733, 13.668], [4.924, 0.271, 9.566], [0.727, 4.237, 5.207], [0.04, 3.19, 16.13], [4.184, 10.474, 10.992], [1.165, 6.964, 11.278], [1.226, 7.245, 8.296], [0.24, 4.218, 8.281], [7.011, 2.303, 14.496], [5.361, 7.169, 6.779], [0.87, 9.965, 8.119], [9.397, 2.346, 5.173], [7.438, 8.949, 12.859], [0.875, 1.256, 9.932], [4.699, 8.564, 6.392], [1.323, 2.968, 12.218], [9.644, 3.925, 5.575], [10.428, 0.563, 8.794], [10.334, 7.211, 12.184], [9.072, 10.536, 9.482], [4.219, 6.012, 6.712], [7.773, 5.666, 7.806], [6.551, 6.678, 5.787], [0.68, 1.632, 11.514], [5.085, 1.886, 9.502], [10.192, 3.72, 9.69], [0.819, 9.331, 6.619], [3.314, 9.481, 13.824], [2.749, 7.837, 8.134], [1.814, 3.294, 6.053], [8.242, 8.185, 8.894], [9.589, 1.957, 11.61], [3.058, 7.133, 14.616], [6.677, 5.072, 12.585], [2.448, 4.113, 11.943], [6.019, 4.172, 6.442], [0.948, 5.666, 8.392], [7.874, 9.506, 9.781], [6.419, 10.137, 9.465], [9.992, 1.498, 7.541], [9.542, 4.55, 12.116], [1.41, 1.772, 5.643], [4.477, 3.353, 9.764], [2.364, 9.515, 6.168], [7.235, 5.285, 6.297], [0.675, 1.966, 15.21], [2.321, 7.839, 12.059], [0.85, 7.634, 9.849], [9.268, 3.46, 11.006], [6.816, 4.826, 11.015], [4.112, 3.984, 8.359], [5.928, 7.349, 8.307], [10.37, 1.303, 5.959], [5.376, 4.496, 10.428], [7.713, 3.537, 10.585], [1.483, 3.366, 7.651], [6.76, 10.34, 13.33], [7.875, 9.042, 11.322], [7.354, 6.194, 10.317], [3.225, 3.299, 10.769], [8.346, 4.826, 5.18], [6.634, 5.16, 15.089], [3.337, 6.047, 21.673], [10.336, 0.796, 21.67], [8.676, 9.87, 19.588], [6.835, 8.574, 21.482], [8.64, 7.402, 19.879], [1.562, 9.913, 19.553], [3.158, 8.637, 19.408], [5.069, 7.707, 19.673], [1.993, 10.272, 16.342], [10.207, 7.446, 17.783], [10.337, 4.573, 23.058], [1.29, 4.246, 16.015], [8.585, 3.279, 23.43], [1.362, 0.417, 12.356], [1.586, 1.91, 21.952], [1.484, 2.131, 19.803], [5.085, 8.532, 23.438], [3.337, 4.572, 23.055], [1.606, 4.657, 19.349], [5.088, 1.909, 21.952], [8.673, 2.134, 19.755], [1.548, 7.413, 19.826], [8.375, 10.902, 16.054], [3.335, 3.32, 21.469], [8.485, 0.799, 18.176], [5.085, 2.212, 19.65], [1.59, 5.719, 23.489], [3.336, 0.794, 21.666], [8.586, 7.165, 21.969], [1.585, 3.279, 23.423], [8.525, 4.729, 19.734], [10.351, 3.572, 19.367], [8.586, 10.976, 23.486], [10.337, 6.049, 21.677], [6.96, 8.741, 19.403], [10.335, 9.829, 23.065], [1.694, 0.789, 18.115], [3.588, 4.985, 17.616], [5.086, 3.278, 23.424], [10.329, 3.324, 21.471], [6.828, 3.542, 16.07], [5.087, 5.718, 23.488], [10.378, 8.732, 19.302], [10.327, 8.576, 21.483], [8.584, 8.533, 23.444], [10.301, 10.303, 17.744], [6.835, 3.322, 21.47], [5.159, 7.158, 16.067], [8.586, 1.912, 21.955], [6.787, 3.669, 19.421], [5.088, 7.161, 21.966], [6.838, 4.571, 23.057], [3.202, 7.596, 17.712], [3.781, 10.244, 18.269], [5.122, 4.809, 19.614], [5.044, 1.292, 17.708], [3.336, 9.827, 23.061], [6.838, 6.047, 21.674], [1.587, 10.974, 23.483], [8.61, 6.157, 18.247], [5.085, 10.974, 23.484], [1.584, 8.533, 23.436], [8.588, 5.72, 23.49], [5.097, 6.356, 17.842], [3.374, 3.692, 19.251], [6.836, 9.827, 23.064], [9.038, 3.626, 15.652], [1.586, 7.162, 21.966], [6.837, 0.794, 21.67], [3.334, 8.572, 21.481], [7.033, 7.49, 17.908], [3.668, 1.654, 13.559], [3.274, 4.451, 13.318], [0.852, 8.548, 14.205], [6.879, 0.614, 14.934], [8.504, 4.923, 13.856], [4.961, 2.859, 16.22], [5.194, 6.229, 13.969], [3.865, 8.987, 16.041], [6.863, 4.956, 17.726], [10.441, 2.352, 17.616], [10.062, 4.855, 17.784], [6.559, 10.436, 18.432], [9.564, 6.581, 14.65], [3.234, 0.353, 12.533], [1.519, 5.936, 17.55], [3.111, 2.244, 17.74], [8.913, 8.96, 13.69], [0.041, 10.41, 15.42], [5.383, 10.656, 15.974], [2.995, 3.061, 15.079], [7.015, 2.33, 17.782]]}, "notes_on_the_results": {"known_limit": "Where our DFT code holds a lanthanide's 4f shell in the core, it uses pslibrary's PAW files with an added f projector. That projector was set by agreement with VASP, so a repeat in VASP isn't wholly independent. "}, "run_times": ["melt and quench of 2 cells with the learned potential PET-MAD, 64 runs (165 atoms): 2,099 to 6,058 s each on 4 vCPUs (AMD EPYC, Intel Xeon).", "r²SCAN relaxation in our DFT code, 128 runs (165 atoms): 140 to 911 s each on 16 vCPUs (AMD EPYC, Intel Xeon).", "HSE06 single point in our DFT code, 4 runs (165 atoms): 481 to 736 s each on 16 vCPUs (AMD EPYC)."]}